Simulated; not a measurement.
{"film": "amorphous In–Zn oxide (In:Zn = 5:1)", "defect": "one Cl in place of an O", "series": "Cl atoms in place of O in amorphous In–Zn oxide (In:Zn = 5:1), from site to site", "method": "Plane-wave PAW DFT in our DFT code, at the one k-point (¼, ¼, ¼) and at the film's own fixed lattice. r²SCAN found the structures, with the middle of a smooth cutoff at 330 eV in the searches and then at 540 eV. HSE06, DD-PBE0 and HISS are single points at those structures, at 510 eV. DD-PBE0 has 1/ε∞ = 0.244 of exact exchange, by the film's calculated ε∞, and HISS is a double range-separated hybrid. An even number of electrons was relaxed without spin, and then tested for a lower magnetic state in r²SCAN, but not in the hybrids. \"HSE06, relaxed\" is no single point, but has each structure converged again in HSE06. At each charge DFT relaxed starting structures about the site. Where a first round of those gave a form of the wanted sort, with an even number of electrons, a learned potential proposed more. The lowest form of that sort was taken, which needn't be the lowest in the cell. Where hops were searched, it then settled, step by step, into any lower minimum that it reaches with its charge kept, either over less than 0.2 eV or, if that minimum is no hop away, by a way no higher than its lowest hop. The film wasn't annealed about it. At +1 it's the ion Cl⁻ at the chosen O's site, or within 2.5 Å of it. At −1, r²SCAN searched for a form that traps two further electrons on metals, of which one lies within 4.2 Å of that site or of the ion. Where there is none, or the level (+1/−1) lies over the conduction edge, it's a shallow donor as far as this search shows, and any such trap is at most metastable. Its starts had the ion at or beside its site, so that form and level are for an ion that has had no time to diffuse away. Parting into a neutral vacancy and a distant ion is often lower, and is estimated apart, where both were calculated. That adds the vacancy's formation energy to that of the added ion that is its cell's lowest in r²SCAN, with no interaction or barrier. Charge 0 wasn't searched, since all three traps of one electron that we tested gave it to the band in a larger cell. A formation energy has the Fermi level at the same method's conduction edge, counts Cl from ½Cl₂ and O from ½O₂ at rest, and has Kumagai and Oba's correction for a charge's images. A level (q/q′) is the Fermi level at which those charges' lowest forms tie. Unless they say otherwise, levels are counted from the same method's conduction edge in the perfect cell, with its atoms at rest, so a positive one is in the band. The valence edge is that cell's highest filled level, and a level under it means that the holes would rather be in the band. Two charges' forms may lie at different places, and what is calculated from both then includes the energy of that move. The edges are from a 2×2×2 mesh through Γ. Electrons that spread over more than a quarter of the atoms are the band's, and give no value. Atoms' charges and spins, lengths and harmonic wavenumbers are r²SCAN's, the last with all but the defect's own atoms held. A free energy adds the ideal gases, those atoms' modes and an O₂'s spin states, less the chosen O's three modes for each O of the film that those atoms include or replace, and no other change in the film's vibrations or edges. To see whether the glass itself had relaxed, each of r²SCAN's forms was undone and relaxed, which can miss a gain. A form one hop away wasn't, and may include one. It's the end of a hop that was recorded, and others may end lower. In, Ga and Zn count as bonded to O, F or N within 2.65, 2.35 and 2.5 Å, and to Cl within 0.35 more. Two anions are bonded within 2.1 Å, or 2.3 with Cl. A metal's count of O leaves out an added O₂. Its bond to O is broken or made if it passes that length by 0.15 Å on both sides. Coordinates are in Å from the middle of the defect's anions, or from the O that has most of a lone hole, as are a form's distances to the chosen site and to other forms. The film's change leaves out any atom that is added or taken out, with its bonds.", "film's_making": "The film is modelled by 7 cubic, periodic and stoichiometric cells of 174 atoms, with no surface and no hydrogen of their own. A learned potential cooled each from a melt, at 30 K/ps from 1,900 to 700 K, at no pressure. Most compositions were cooled more slowly, but those like this one then tend to crystallise. 1 more of this film's cells was dropped for beginning to crystallise. r²SCAN relaxed the cells to zero pressure, though a cube keeps a shear stress of about 1 GPa, and aged them: it put a vacancy (neutral, and +2) or a proton at each O, or a hydride beside each metal atom, relaxed, undid that and relaxed again, and kept any form that was over 0.04 eV lower with no O–O or metal–metal bond. A wider search can still find lower ones. A sputtered or ALD film isn't made so, and its structure may differ.", "known_errors": "At 30 sites of ten such defects in three compositions, r²SCAN's search was repeated with up to twice the starts and other random shakes. Of their 55 forms, 51 kept their energy within 0.05 eV. The other four differed by 0.3 to 0.5 eV (20 to 35% of r²SCAN's mean gap), two each way, so a search can miss a lower form. The two that fell were among the five traps beside F or Cl, so the level (+1/−1) may well be too high, there by 0.15 eV. In cells four times as large, relaxed again in r²SCAN at the lower cutoff and with no new search, 55 formation energies moved by 0.13 eV, and 39 levels by 0.12 (root mean squares; both about 9% of that gap). Those of charged added O, of two holes and of two trapped electrons moved by up to 0.5. At the same structures, 16 r²SCAN levels differed in VASP by 0.04 eV, and 47 formation energies by 0.08 (root mean squares; 3 and 6% of that gap). At 15 sites this defect's formation energy at +1 was higher there, by 0.13 eV (9%) on average, for a reason that we haven't traced. From each method's conduction edge, 27 two-electron levels of added O, and of N, F or Cl in an O's place, lay on average 0.60 eV higher in r²SCAN than in the RPA with G₀W₀'s edge, and 0.42 higher in HSE06 (20 and 14% of G₀W₀'s gap). DD-PBE0's and HISS's differed from the RPA's by 2 and 4% of it (root mean squares).", "lab_check": "No energy or level of this defect in an amorphous film was compared with a measurement, so those and their trends with composition are unchecked. In crystals, the enthalpies of making ZnCl₂, GaCl₃ and InCl₃ from their metals' oxides and Cl₂, with O₂ given off, were compared with measured ones, at 298 K and with r²SCAN's harmonic modes. HSE06's were 0.06 eV off for each Cl (a root mean square; 25% of these small enthalpies), within our bar of 0.2 eV, r²SCAN's 28%, DD-PBE0's 24% and HISS's 9%. HSE06's changes between metals were off by 12% of the measured changes, within our bar of 50%. None has dispersion, which would lower these open crystals, so errors may cancel there. HSE06's gap of amorphous InGaZnO₄ is 21% under measured ones, and DD-PBE0's and HISS's are 8 to 9% over.", "cell": {"atoms": "In60 Zn12 O102", "side_Å": 13.25, "film's_density_g/cm³": 6.63}, "site": "cell 4, site 76 (In3), an O that was chosen at random, apart from its cell's others", "that_O_in_the_perfect_film": {"its_metals_(and_how_many_O_each_has)": "In at 2.04 Å (5 O), In at 2.11 Å (6 O), In at 2.15 Å (6 O)", "Bader_charge_e": -1.28, "electron's_potential_energy_over_the_mean_at_O_eV": 0.48, "atoms_within_3.5_Å_of_it_xyz": "O 0.00 0.00 0.00; In 1.77 -1.02 0.03; In -1.51 -0.92 -1.15; In -0.10 1.34 1.68; O -1.57 -0.17 2.38; Zn -0.80 -1.96 1.96; O 1.45 2.39 0.85; O -1.31 -2.65 -0.03; O 0.15 -1.12 -2.78; O -1.80 0.84 -2.26; O 1.01 -2.58 1.31; O -1.91 2.31 0.75; O 1.69 0.40 2.72; O 2.71 -0.05 -1.83; In -1.52 2.71 -1.24"}, "cell's_gap_eV": {"r²SCAN": 0.75, "HSE06": 1.75, "DD-PBE0": 2.38, "HISS": 2.64, "HSE06, relaxed": 1.83}, "calculated_static_permittivity_in_the_correction": 15.4, "charges": [{"charge": "+1", "starting_structures": "26", "it_is": "a chloride ion", "its_anions": [{"atom": "Cl", "its_metals_(and_how_many_O_each_has)": "In at 2.45 Å (4 O), In at 2.59 Å (5 O), In at 2.83 Å (6 O)", "Bader_charge_e": -0.63}], "from_the_chosen_site_Å": 0.59, "film's_change": {"furthest_move": "O by 0.75 Å", "move_over_0.5_Å": "1 O and 2 In", "bonds_broken": "3 In–O", "bonds_made": "2 In–O"}, "atoms_within_3.5_Å_xyz": "Cl 0.00 0.00 0.00; In 1.60 -1.47 1.12; In -0.36 1.32 2.20; O -0.19 -1.41 -2.43; In -2.35 -1.22 -0.99; O -2.06 0.69 -1.83; O 1.24 2.36 1.51; O 2.69 -0.36 -1.68; O 1.42 -0.07 2.86; O -0.03 2.88 -1.44; O -1.69 -2.75 0.31; O -1.76 -0.33 2.72; O -2.20 2.12 1.19; In -1.96 2.58 -0.84; Zn -1.30 -2.18 2.29; O 1.78 -2.90 -0.53", "its_own_atoms'_wavenumbers_cm⁻¹": [291, 245, 143], "formation_energy_eV": {"r²SCAN": 0.72, "HSE06": 0.76, "DD-PBE0": 1.05, "HISS": 0.99, "HSE06, relaxed": 0.81}, "of_which_the_images'_correction_in_r²SCAN_eV": 0.09, "to_add_for_a_free_energy_eV": {"against": "1 bar of Cl₂ and 0.2 bar of O₂"}}, {"charge": "−1", "starting_structures": "54, of which 35 shared their charge with a band, or had no bond to hold it", "it_is": "a chloride ion, with two electrons trapped near it", "its_anions": [{"atom": "Cl", "its_metals_(and_how_many_O_each_has)": "In at 2.48 Å (3 O), In at 2.54 Å (5 O), In at 2.69 Å (5 O), In at 2.72 Å (5 O), Zn at 2.85 Å (4 O)", "Bader_charge_e": -0.66}], "trapped_electrons": {"of_the_highest_filled_level": "In with 3 O has 17% (and gains 0.61 e), In with 3 O has 14% (and gains 0.48 e)", "closest_of_those_metals": "In–In at 2.74 Å, against 4.54 in the perfect film"}, "from_the_chosen_site_Å": 0.29, "film's_change": {"furthest_move": "In by 2.17 Å", "move_over_0.5_Å": "5 In and 8 O", "bonds_broken": "11 In–O and 1 Zn–O", "bonds_made": "7 In–O and 1 Zn–O"}, "atoms_within_3.5_Å_xyz": "Cl 0.00 0.00 0.00; In 0.27 1.92 -1.54; In 1.92 -1.11 1.25; In -0.33 1.88 1.90; In -2.30 -0.68 -1.28; O -1.63 -2.25 0.02; Zn -1.30 -1.60 1.96; O 1.12 2.59 0.55; O 0.16 -0.93 -2.74; O -1.65 1.13 -2.17; O -1.68 0.22 2.51; O 0.46 -2.47 1.70; O 1.53 0.63 2.58; O 1.99 -2.35 -0.66; O -2.03 2.65 0.88", "its_own_atoms'_wavenumbers_cm⁻¹": [308, 262, 178], "trapped_electrons'_Kohn–Sham_level_from_the_conduction_edge_eV": {"r²SCAN": -0.45, "HSE06": -1.09, "DD-PBE0": -1.7, "HISS": -1.71, "HSE06, relaxed": -1.16}, "formation_energy_eV": {"r²SCAN": 4.27, "HSE06": 3.85, "DD-PBE0": 3.58, "HISS": 3.36, "HSE06, relaxed": 3.83}, "of_which_the_images'_correction_in_r²SCAN_eV": 0.01, "to_add_for_a_free_energy_eV": {"against": "1 bar of Cl₂ and 0.2 bar of O₂"}}], "between_the_charges'_forms_in_r²SCAN_Å": {"+1 and −1": 0.6}, "levels_from_the_conduction_edge_eV": {"(+1/−1)": {"r²SCAN": 1.77, "HSE06": 1.55, "DD-PBE0": 1.27, "HISS": 1.18, "HSE06, relaxed": 1.51}}, "stablest_of_these_charges_at_the_conduction_edge,_before_any_hop": {"r²SCAN": "+1", "HSE06": "+1", "DD-PBE0": "+1", "HISS": "+1", "HSE06, relaxed": "+1"}, "those_methods_agree_on_it": true, "formation_energy_of_this_site's_bare_vacancy,_before_any_settling_elsewhere,_by_charge_eV": {"+2": {"r²SCAN": 2.37, "HSE06": 2.49, "DD-PBE0": 3.06, "HISS": 3.66, "HSE06, relaxed": 2.56}, "0": {"r²SCAN": 3.41, "HSE06": 3.05, "DD-PBE0": 3.06, "HISS": 3.43, "HSE06, relaxed": 3.06}}, "energy_of_filling_it_from_½Cl₂,_with_electrons_at_the_conduction_edge_eV": {"from charge 0 to +1": {"r²SCAN": -2.69, "HSE06": -2.29, "DD-PBE0": -2.02, "HISS": -2.43, "HSE06, relaxed": -2.24}, "from charge +2 to +1": {"r²SCAN": -1.64, "HSE06": -1.72, "DD-PBE0": -2.01, "HISS": -2.67, "HSE06, relaxed": -1.75}}, "if_it_parts_into_that_vacancy_and_a_distant_ion": {"added_ions_compared_in_this_cell": 1, "formation_energy_of_the_lowest_at_−1_eV": {"r²SCAN": -0.63, "HSE06": -0.49, "DD-PBE0": -0.78, "HISS": -1.1, "HSE06, relaxed": -0.54}, "its_sum_with_the_neutral_vacancy's_eV": {"r²SCAN": 2.78, "HSE06": 2.56, "DD-PBE0": 2.29, "HISS": 2.32, "HSE06, relaxed": 2.52}, "that_sum_over_the_searched_form_at_−1_eV": {"r²SCAN": -1.49, "HSE06": -1.29, "DD-PBE0": -1.3, "HISS": -1.04, "HSE06, relaxed": -1.32}, "level_(+1/−1)_with_that_sum,_from_the_conduction_edge_eV": {"r²SCAN": 1.03, "HSE06": 0.9, "DD-PBE0": 0.62, "HISS": 0.66, "HSE06, relaxed": 0.85}}, "notes": ["At charge −1, in r²SCAN, the highest filled level lies within 0.55 eV of the conduction edge, so in a larger cell the band may take its electrons.", "At charge −1, the film doesn't go back once the defect is undone, but in r²SCAN stays 0.60 eV over where it began.", "In r²SCAN, HSE06, DD-PBE0, HISS and relaxed HSE06 it's a shallow donor here, unless the ion can leave its site behind, and this form at −1 is at most metastable."], "note_on_the_runs": "A run of rough relaxations has up to four, with the time of all and the steps of the longest.", "run_times": ["rough r²SCAN relaxations of a search, in our DFT code, 33 runs (174 atoms): 116 to 1,658 s each on 4 vCPUs (AMD EPYC, Intel Xeon).", "relaxations with a learned potential, and not DFT (174 atoms): 8 s on one shared H100.", "r²SCAN relaxation and single point, in our DFT code, 3 runs (174 atoms): 221 to 401 s each on 8 vCPUs (AMD EPYC, Intel Xeon).", "single points in HSE06, DD-PBE0, HISS, with the search for lower states, in our DFT code, 2 runs (174 atoms): 43 to 44 s each on one H100.", "HSE06 relaxation and single point, in our DFT code, 2 runs (174 atoms): 24 to 26 s each on one H100.", "r²SCAN force constants by finite differences, in our DFT code, 3 runs (174 atoms): 222 to 304 s each on 8 vCPUs (AMD EPYC).", "the molecule Cl₂ in each method, with its modes, in our DFT code (2 atoms): 284 s on 8 vCPUs (AMD EPYC 9755).", "the molecule O₂ in each method, in our DFT code (2 atoms): 76 s on one H200.", "rough r²SCAN relaxations of a search, in our DFT code (174 atoms): 12 s on one H200.", "r²SCAN relaxation and single point, in our DFT code (174 atoms): 16 s on one H200.", "single points in HSE06, DD-PBE0, HISS, with the search for lower states, in our DFT code (174 atoms): 54 s on one H200.", "HSE06 relaxation and single point, in our DFT code (174 atoms): 27 s on one H200.", "single points in r²SCAN, HSE06, DD-PBE0, HISS, with the search for lower states, in our DFT code (174 atoms): 130 s on one H200.", "single points in HSE06, with the search for lower states, in our DFT code (174 atoms): 44 s on one H200."]}